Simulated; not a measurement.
{"formula": "Ni2As2O7", "space_group": "C2/m", "property": "relaxed structure and formation energy", "method": {"name": "r²SCAN+U (U = 2.4 eV on Ni)", "program": "dft", "known_error": "On oxides and halides with a U in our tests, it missed measured formation enthalpies by 0.03 eV per atom and volumes by 1% on average. Its competing phases and elements may have used any of our builds. Put on one zero, their energies agreed within 0.13 meV per atom in nine of ten, but about one magnetic run in fifty ended in another state."}, "notes": ["A learned potential took the relaxation's first steps, and DFT finished it. No distortion of lower symmetry was looked for, except any that an order of spins or orbitals brings, so the crystal may be unstable against one.", "The hull is built from a list of measured and predicted phases of these elements, in the same method. Most of those were relaxed by a learned potential and then loosely by DFT, which in a few left the potential's cell as it was.", "The energies of the metals with a U, and of O₂, F₂ and Cl₂, each have a shift that is fitted to measured formation enthalpies.", "A label such as O1 counts that element's sites, in the structure's order.", "The formation energy is relative to Ni's fitted energy, black As (not its usual form) and O₂'s fitted energy.", "A real form can lie above another if it is made at high pressure or temperature. DFT can also misrank two forms, as r²SCAN puts rutile above anatase, and hcp Co above bcc.", "Its gap is called direct or indirect in the zone of the magnetic cell, which is twice as large as the crystal's primitive cell and folds its bands.", "In our tests on oxides of divalent Mn or Ni, the gap in r²SCAN with a U was mostly too narrow, by up to 1.8 eV.", "r²SCAN+U can choose the wrong magnetic order, or give one to a crystal that really has none."], "structure": {"cell": {"a": 6.466, "b": 8.506, "c": 4.752, "beta": 101.93}, "sites": [["Ni", "4g", 0, 0.3123, 0], ["As", "4i", 0.2381, 0, 0.4014], ["O", "2c", 0, 0, 0.5], ["O", "4i", 0.402, 0, 0.7286], ["O", "8j", 0.2385, 0.1668, 0.2131]], "relaxed_in": "r²SCAN+U (U = 2.4 eV on Ni)", "before_relaxation": {"source": "a calculated one from the Materials Project", "space_group": "C2/m", "cell": {"a": 6.441, "b": 8.684, "c": 4.831, "beta": 101.53}, "sites": [["Ni", "4g", 0, 0.3119, 0], ["As", "4i", 0.2425, 0, 0.3966], ["O", "2c", 0, 0, 0.5], ["O", "4i", 0.4083, 0, 0.7271], ["O", "8j", 0.2381, 0.168, 0.2101]]}}, "values": {"formation_energy_eV_per_atom": -1.38, "energy_above_hull_meV_per_atom": 34, "band_gap_eV": 3.52, "gap_is_direct": false, "least_direct_gap_eV": 3.65, "density_g_per_cm3": 4.93, "volume_Å3_per_atom": 11.62, "magnetic_order": "antiferromagnetic", "kind_of_order_is_decided_in_this_method": true, "net_moment_μB_per_formula_unit": 0.0, "dimensions_of_bonding": 3, "is_polar": false, "nearest_neighbours_Å": {"As–O": 1.68, "Ni–O": 2.07}, "neighbours": {"Ni": "6 O (4 at 2.07 and 2 at 2.15 Å)", "As": "4 O (2 at 1.68, 1 at 1.69 and 1 at 1.70 Å) [AsO₄ tetrahedron, angles 100 to 115°]", "O1": "2 As at 1.70 Å (180° apart)", "O2": "1 As at 1.69 Å and 2 Ni at 2.07 Å", "O3": "1 As at 1.68 Å and 2 Ni at 2.07 and 2.15 Å"}, "shortest_distances_of_other_pairs_Å": {"Ni–Ni": 3.19}, "lowest_mixture_of_other_formulas": [{"formula": "Ni3(AsO4)2", "space_group": "Cmce", "share_of_atoms": 0.591, "formation_energy_eV_per_atom": -1.414, "structure_is_from": "the Materials Project"}, {"formula": "NiAs2O6", "space_group": "P-31m", "share_of_atoms": 0.409, "formation_energy_eV_per_atom": -1.414, "structure_is_from": "the Materials Project"}], "energy_above_that_mixture_meV_per_atom": 34}, "measured": ["Measured on Ni2As2O7 (P1): volume 11.44 Å³/atom (295 K, diffraction)."], "notes_on_the_results": {"notes": ["Through its 6 O, Ni shares edges with 3 Ni, and corners with 6 As. Through its 4 O, As shares corners with 6 Ni and 1 As (As–O–As 180°).", "Another structure of this formula, a measured one (COD 2104873) in space group P1, lies 9 meV per atom below the crystal. That structure has a formation energy of −1.390 eV per atom and 11.5 Å³ per atom, and is listed with 33 atoms in its primitive cell. On its own mesh of k-points, that structure's gap is 3.1 eV in r²SCAN+U (a full calculation may find another magnetic order, and a gap that differs by about 1 eV).", "The relaxed crystal is itself among the listed phases, one from the Materials Project, and the Materials Project or the COD lists a sample in its space group.", "Occupations of the d shells' natural orbitals, out of 1 for each spin, with U = 2.4 eV on Ni: Ni, majority 1.00 × 4, 0.99 and minority 1.00 × 2, 0.99, 0.12, 0.11."]}, "run_times": {"relaxation_and_ground_state": ["r²SCAN+U single point, 12 runs: from 9 s (11 atoms, 80 k-points, light settings) to 18 s (22 atoms, 40 k-points, spin-polarised, light settings) on 4 vCPUs (AMD EPYC), summing to 2.6 min.", "r²SCAN+U single point, 7 runs (spin-polarised): from 6 s (22 atoms, 40 k-points, light settings) to 21 s (22 atoms, 180 k-points) on 16 vCPUs, summing to 77 s.", "r²SCAN+U relaxation (11 atoms, 80 k-points, spin-polarised, 6 steps): 10 s on 16 vCPUs (AMD EPYC).", "r²SCAN+U single point with band energies, 2 runs (22 atoms, 180 k-points, spin-polarised): 19 s (bands at 10 k-points) and 22 s (bands at 89 k-points) on 16 vCPUs (AMD EPYC).", "Together these used 45 vCPU-minutes."]}}